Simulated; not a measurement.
{"formula": "Yb2Ti2O7", "space_group": "Fd-3m", "property": "the elastic constants, and the bulk, shear and Young's moduli", "method": {"name": "small strains, starting from the crystal as relaxed in LDA", "program": "our DFT code", "run_in": "LDA", "as_run": ["Our DFT code strained the relaxed crystal, in LDA."], "in_general": "The cell is strained slightly along each independent direction, its atoms are relaxed, and the elastic constants are read from the stresses, in the ground state's own method and magnetic order. The moduli are Hill's means for a dense polycrystal at 0 K. They say how a perfect crystal gives at first, and nothing of when it yields or breaks. Our DFT code, VASP or ABINIT gives the forces and stresses, and our own scripts fit the constants to them. Outside our DFT code they also relax the atoms, and they correct VASP's stress for its cutoff.", "caveats": ["The ground state's runs didn't search the filling of the open d or f shell, so a state of lower energy, perhaps with a gap, may have been missed."]}, "notes": ["Our DFT code strained the relaxed crystal, in LDA."], "structure": {"origin_choice": 2, "cell": {"a": 9.896}, "sites": [["Yb", "16c", 0, 0, 0], ["Ti", "16d", 0.5, 0.5, 0.5], ["O", "8a", 0.125, 0.125, 0.125], ["O", "48f", 0.4182, 0.125, 0.125]], "relaxed_in": "LDA", "starting_structure": "a measured one from the Crystallography Open Database"}, "values": {"bulk_modulus_in_GPa": 205, "shear_modulus_in_GPa": 106, "Young's_modulus_in_GPa": 270}, "notes_on_the_results": {"notes": ["Elastic constants in GPa (atoms relaxed under strains of about 2%): C₁₁ = 356, C₁₂ = 130, C₄₄ = 101.", "A polycrystal, by Hill's mean: bulk modulus 205 GPa, shear modulus 106 GPa, Young's modulus 270 GPa, Poisson's ratio 0.28."]}, "run_times": {"this_calculation": ["Our DFT code, LDA relaxation in a fixed cell for the elastic constants, 3 runs (22 atoms, 10×10×10 k-mesh, spin-polarised): from 62 s (1 step) to 5.5 min (5 steps) on 16 vCPUs, summing to 11 min."]}}